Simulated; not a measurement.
{"formula": "Na8CeSi6O18", "space_group": "R-3m", "property": "electronic permittivity and Born charges", "method": {"name": "HSE06 perturbation theory, with the ions held, on the structure from r²SCAN", "program": "dft", "known_error": "In our tests of HSE06 on 19 crystals without moments, the electronic permittivity was typically 2% from the measured one, and at worst 35% too low."}, "notes": ["The indices and the reflectance, at normal incidence, hold well below the gap and above the vibrations, and the polarisability is by Clausius and Mossotti's relation. A single permittivity is a mean over directions, and the single index and the reflectance follow from the mean electronic permittivity. The principal indices are listed lowest first, and the birefringence is their spread.", "Tensors have x along a and y in the plane of a and b, and a Born tensor is that of the atom at its site's listed position, with a row for each direction of the field. An element's sites are numbered in the structure's order.", "The remaining notes are on the crystal's structure and ground state.", "The gap in r²SCAN is typically 20 to 30% too narrow, by our tests."], "caution": "Some of these results are doubtful; see the notes after them.", "values": {"electronic_permittivity": 2.57, "refractive_index": 1.6, "principal_refractive_indices": [1.593, 1.609, 1.609], "birefringence": 0.016, "reflectance_below_the_gap": 0.054, "electronic_polarisability_Å3_per_formula_unit": 34.6, "electronic_permittivity_tensor": [[2.59, 0, 0], [0, 2.59, 0], [0, 0, 2.54]], "born_charges_e": [{"site": "Na1", "mean": 1.08, "tensor": [[1.02, 0, 0], [0, 1.02, 0], [0, 0, 1.2]]}, {"site": "Na2", "mean": 1.09, "tensor": [[1.02, 0, 0], [0, 1.1, -0.15], [0, -0.12, 1.14]]}, {"site": "Na3", "mean": 1.15, "tensor": [[1.2, 0, 0], [0, 1.06, 0.01], [0, -0.1, 1.17]]}, {"site": "Ce", "mean": 4.87, "tensor": [[4.88, 0, 0], [0, 4.88, 0], [0, 0, 4.85]]}, {"site": "Si", "mean": 3.28, "tensor": [[3.45, -0.06, 0.13], [-0.06, 3.39, -0.08], [0.51, -0.3, 3.0]]}, {"site": "O1", "mean": -1.96, "tensor": [[-1.25, 0, 0], [0, -2.79, 1.08], [0, 1.01, -1.84]]}, {"site": "O2", "mean": -1.98, "tensor": [[-2.61, 0.81, -0.6], [0.81, -1.68, 0.34], [-0.76, 0.44, -1.64]]}, {"site": "O3", "mean": -1.63, "tensor": [[-1.55, 0.08, 0.24], [0.08, -1.46, -0.14], [0.17, -0.1, -1.88]]}]}, "structure": {"cell": {"a": 10.471, "c": 13.319}, "sites": [["Na", "6c", 0, 0, 0.2512], ["Na", "9d", 0.5, 0, 0.5], ["Na", "9e", 0.5, 0, 0], ["Ce", "3a", 0, 0, 0], ["Si", "18h", 0.1497, 0.8503, 0.5666], ["O", "18g", 0.2511, 0, 0.5], ["O", "18h", 0.0943, 0.9057, 0.1075], ["O", "18h", 0.1141, 0.8859, 0.675]], "relaxed_in": "r²SCAN", "starting_structure": "a measured one from the Crystallography Open Database"}, "ground_state": {"method": "r²SCAN", "program": "dft", "energy_above_hull_meV_per_atom": 12, "magnetic_order": "none"}, "notes_on_the_results": {"notes": ["The structure's stability wasn't tested in HSE06. In r²SCAN a vibration at Γ is imaginary, at 54i cm⁻¹."]}, "run_times": {"this_property": ["HSE06 single point (33 atoms, 3×3×3 k-mesh): 1.7 min on 16 vCPUs (AMD EPYC).", "HSE06 DFPT permittivity and Born charges with their ground state (33 atoms, 3×3×3 k-mesh): 9.7 min on 32 vCPUs (AMD EPYC).", "Together these used 5.6 vCPU-hours."]}}